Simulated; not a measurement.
{"material": "Pm-3m YZn(100) on P6₃/mmc Ta₄AlC₃(0001)", "family": "joints between two conductors", "design": {"substrate": "Ta4AlC3", "film": "YZn", "fit": 1}, "method": "One abrupt interface between two stoichiometric slabs in vacuum, at 0 K, with the film strained to the substrate. Indices are on the axes of each space group's standard setting. Each crystal was relaxed beforehand in r²SCAN+rVV10 in VASP. The learned potential PET-MAD ranked its faces and endings, and with D3 chose the arrangement, and but for magnetic metals and some other magnets set the film's thinning and inner displacements and each slab's far face, which DFT holds as they are. r²SCAN+rVV10 in our DFT code (PAW, 480 eV, dipole correction) relaxed up to 6 Å on each side of the interface, and the same atoms of each slab alone, for up to three pairs of endings. The values are those of the pair with the highest work of separation less the cost of its two cuts, which is the potential's less what the bare slabs gain in DFT.", "check_against_measurements": {"summary": "The works were compared with published values for 30 pairs. The 6 pairs of solid elements, whose values rest on estimated surface energies, were 0.27 J/m² off (root mean square), but the 24 of a metal on a carbide, nitride or boride, mostly measured as liquid drops and then raised by 28% (the median by which the solid metals' calculated surface energies exceed their liquids' measured surface tensions), were 1.3 J/m² too high on average, and their differences hardly beat predicting none (1.15 against 1.26 J/m²). The work functions of 41 faces, nearly all of elements, were 0.31 eV off, and 0.11 eV too low on average. Works between other compounds, and the distance, are unchecked. About a fifth of the library was added after this comparison: most of its magnets, ordered alloys and semimetals, every crystal of over 24 atoms, and those with Pr, Nd or a noble gas.", "properties": {"work of separation": {"bar": "missed, with an error in a change of 1.18 J/m², against a bar of 0.45 and 1.44 for predicting no change", "least_change_taken_as_resolved": "1.45 J/m²"}, "contact potential": {"bar": "missed, with an error in a change of 0.41 eV, against a bar of 0.30 and 0.82 for predicting no change", "least_change_taken_as_resolved": "0.45 eV"}}}, "warnings": ["Nothing tests how far the two crystals would react in time, or whether this interface could be grown. Other faces, endings or oxygen contents can give very different values."], "substrate": {"formula": "Ta4AlC3", "space_group": "P6_3/mmc", "lattice_lengths_A": [3.118, 3.118, 24.13], "face": "(0001)", "cells_in_the_ending": 1, "outer_planes_before_relaxing": "Ta, C at 1.2 Å, Ta at 2.5 Å", "on_the_relaxed_bare_face": "each element's outermost atom lies at a depth of 0.0 Å for Ta, 1.1 Å for C and 9.8 Å for Al", "bare_work_function_eV": 4.93}, "film": {"formula": "YZn", "space_group": "Pm-3m", "lattice_lengths_A": [3.553, 3.553, 3.553], "face": "(100)", "cells_in_the_ending": 1, "outer_planes_before_relaxing": "Zn, Y at 1.8 Å", "on_the_relaxed_bare_face": "each element's outermost atom lies at a depth of 0.0 Å for Zn and 1.7 Å for Y", "note": "The lattice lengths are the unstrained crystal's, and the bare levels the strained film's.", "bare_work_function_eV": 4.33}, "fit": "10 cells of YZn(100) on 15 of Ta₄AlC₃(0001), with [03-1] along [7-5-20], in 126.3 Å² and 200 atoms; the film is strained by +2.0% and −1.9% in the plane and +0.0% along its normal", "values": {"work_of_separation_J_per_m2": 3.71, "shortest_distance_across_A": 2.53, "contact_potential_eV": -0.6}, "standard_errors": {}, "definitions": {"work_of_separation_J_per_m2": "The energy to part the interface into two relaxed slabs, with the film still strained.", "shortest_distance_across_A": "The shortest distance between an atom of the substrate and one of the film.", "contact_potential_eV": "The film's work function less the substrate's, on the bare faces that join."}, "search": ["the learned potential PET-MAD, with D3's dispersion, relaxed 32 placings of 4 pairs of endings, and has a work of separation of 3.88 J/m² for this one", "Ta₄AlC₃ ends, before relaxing and in one cell of its face, in Ta, C at 1.2 Å, Ta at 2.5 Å", "YZn ends, before relaxing and in one cell of its face, in Zn, Y at 1.8 Å"], "other_endings": ["in the same DFT with Ta₄AlC₃ ending in Al, Ta at 2.2 Å, which ranks 0.58 J/m² behind: contact potential −0.09 eV and work of separation 3.16 J/m², with a bare work function of 4.42 eV for Ta₄AlC₃ and Zn–Al nearest across (its joined cell's furthest atom, of Zn, moved 0.98 Å)", "in the same DFT with YZn ending in Y, Zn at 1.8 Å, which ranks 0.86 J/m² behind: contact potential −1.75 eV and work of separation 2.87 J/m², with a bare work function of 3.18 eV for YZn and Y–Ta nearest across (its joined cell's furthest atom, of Y, moved 0.20 Å)"], "bonding": "shortest distance across 2.53 Å (Zn–Ta, the film's atom first); contacts within 1.17 times their covalent radii and 0.7 Å of both atoms' shortest: Zn–Ta 23.0 per nm² at 2.53–3.13 Å", "structure": {"cell_A": [[-3.118, 10.803, 0.0], [-10.915, -2.701, 0.0], [0.0, 0.0, 38.4]], "symbols": "Al Ta C Ta C Ta C Ta Al Ta C Ta C Ta C Ta Al Ta C Ta C Ta C Ta Al Ta C Ta C Ta C Ta Al Ta C Ta C Ta C Ta Al Ta C Ta C Ta C Ta Al Ta C Ta C Ta C Ta Al Ta C Ta C Ta C Ta Al Ta C Ta C Ta C Ta Al Ta C Ta C Ta C Ta Al Ta C Ta C Ta C Ta Al Ta C Ta C Ta C Ta Al Ta C Ta C Ta C Ta Al Ta C Ta C Ta C Ta Al Ta C Ta C Ta C Ta Y Zn Y Zn Y Zn Y Zn Y Zn Y Zn Y Zn Y Zn Y Zn Y Zn Y Zn Y Zn Y Zn Y Zn Y Zn Y Zn Y Zn Y Zn Y Zn Y Zn Y Zn Y Zn Y Zn Y Zn Y Zn Y Zn Y Zn Y Zn Y Zn Y Zn Y Zn Y Zn Y Zn Y Zn Y Zn Y Zn Y Zn Y Zn Y Zn Y Zn", "substrate_atoms": 120, "positions_from_the_learned_potential_A": [[-7.8, 0.9, 7.32], [-9.36, 0.0, 9.51], [-9.36, 1.8, 10.71], [-7.8, 0.9, 11.99], [-9.37, 0.01, 13.31], [-9.39, 1.83, 14.65], [-7.83, 0.95, 15.89], [-9.35, -0.0, 17.09], [-9.35, 3.6, 7.32], [-10.92, 2.7, 9.51], [-10.92, 4.5, 10.71], [-9.36, 3.6, 11.99], [-10.93, 2.72, 13.32], [-10.93, 4.5, 14.69], [-9.36, 3.62, 15.98], [-10.89, 2.69, 17.21], [-10.91, 6.3, 7.32], [-12.48, 5.41, 9.51], [-12.48, 7.2, 10.71], [-10.92, 6.3, 11.99], [-12.47, 5.4, 13.32], [-12.47, 7.18, 14.67], [-10.91, 6.31, 16.0], [-12.48, 5.42, 17.23], [-4.68, 0.9, 7.32], [-6.24, 0.0, 9.51], [-6.24, 1.8, 10.71], [-4.68, 0.9, 11.99], [-6.25, -0.0, 13.3], [-6.23, 1.8, 14.6], [-4.68, 0.87, 15.88], [-6.29, 0.08, 17.04], [-6.24, 3.6, 7.32], [-7.8, 2.7, 9.51], [-7.8, 4.5, 10.71], [-6.24, 3.6, 11.99], [-7.81, 2.7, 13.31], [-7.81, 4.51, 14.62], [-6.19, 3.61, 15.86], [-7.7, 2.76, 17.07], [-7.8, 6.3, 7.32], [-9.36, 5.41, 9.51], [-9.36, 7.2, 10.71], [-7.8, 6.3, 11.99], [-9.37, 5.4, 13.32], [-9.38, 7.2, 14.64], [-7.78, 6.33, 15.87], [-9.26, 5.46, 17.13], [-9.35, 9.0, 7.32], [-10.92, 8.11, 9.51], [-7.8, -0.9, 10.71], [-9.36, 9.0, 11.99], [-10.93, 8.1, 13.32], [-7.82, -0.9, 14.62], [-9.37, 9.05, 15.87], [-10.86, 8.16, 17.14], [-1.56, 0.9, 7.32], [-3.12, 0.0, 9.51], [-3.12, 1.8, 10.71], [-1.56, 0.9, 11.99], [-3.11, -0.01, 13.3], [-3.1, 1.79, 14.64], [-1.56, 0.88, 15.93], [-3.14, -0.06, 17.06], [-3.12, 3.6, 7.32], [-4.68, 2.7, 9.51], [-4.68, 4.5, 10.71], [-3.12, 3.6, 11.99], [-4.67, 2.7, 13.3], [-4.65, 4.5, 14.63], [-3.1, 3.58, 15.92], [-4.65, 2.65, 17.08], [-4.68, 6.3, 7.32], [-6.24, 5.41, 9.51], [-6.24, 7.2, 10.71], [-4.68, 6.3, 11.99], [-6.23, 5.39, 13.3], [-6.23, 7.19, 14.62], [-4.68, 6.28, 15.9], [-6.24, 5.39, 17.08], [-6.24, 9.0, 7.32], [-7.8, 8.11, 9.51], [-4.68, -0.9, 10.71], [-6.24, 9.0, 11.99], [-7.8, 8.09, 13.3], [-4.68, -0.92, 14.6], [-6.25, 8.98, 15.87], [-7.84, 8.14, 17.05], [-9.35, -1.8, 7.32], [-0.0, 0.0, 9.51], [-10.92, -0.9, 10.71], [-9.36, -1.8, 11.99], [-14.02, 8.1, 13.32], [-10.92, -0.89, 14.65], [-9.35, -1.82, 15.94], [-0.01, -0.0, 17.11], [-10.91, 0.9, 7.32], [-1.56, 2.7, 9.51], [-1.56, 4.5, 10.71], [-10.92, 0.9, 11.99], [-1.56, 2.71, 13.32], [-1.54, 4.52, 14.68], [-10.92, 0.9, 15.96], [-1.59, 2.65, 17.14], [-12.47, 3.6, 7.32], [-3.12, 5.41, 9.51], [-3.12, 7.2, 10.71], [-12.47, 3.6, 11.99], [-3.1, 5.41, 13.31], [-3.08, 7.2, 14.68], [-12.47, 3.6, 16.02], [-3.19, 5.35, 17.13], [-3.12, 9.0, 7.32], [-4.68, 8.11, 9.51], [-4.68, 9.9, 10.71], [-3.12, 9.0, 11.99], [-4.66, 8.09, 13.31], [-4.66, 9.88, 14.63], [-3.13, 8.98, 15.97], [-4.77, 8.06, 17.09], [-6.71, 9.32, 31.08], [-4.22, 8.79, 29.45], [-6.71, 9.33, 27.61], [-4.22, 8.79, 25.85], [-6.71, 9.33, 24.07], [-4.3, 8.88, 22.29], [-6.52, 9.39, 20.27], [-3.69, 9.04, 19.18], [-0.63, 0.41, 31.08], [-12.17, 7.98, 29.45], [-0.63, 0.41, 27.61], [-12.17, 7.98, 25.85], [-0.63, 0.42, 24.07], [-12.2, 8.05, 22.36], [-0.75, 0.68, 20.51], [-12.4, 7.65, 19.19], [-8.58, -0.4, 31.08], [-6.09, -0.94, 29.45], [-8.58, -0.4, 27.61], [-6.09, -0.93, 25.85], [-8.58, -0.39, 24.07], [-5.92, -1.0, 22.12], [-8.43, -0.69, 20.44], [-5.91, -1.33, 19.13], [-4.68, 6.35, 31.08], [-2.19, 5.82, 29.45], [-4.68, 6.36, 27.61], [-2.19, 5.82, 25.85], [-4.68, 6.36, 24.07], [-2.3, 5.81, 22.46], [-4.58, 6.51, 20.39], [-1.83, 6.06, 19.22], [-12.64, 5.54, 31.08], [-10.14, 5.01, 29.45], [-12.64, 5.55, 27.61], [-10.14, 5.01, 25.85], [-12.64, 5.55, 24.07], [-10.0, 5.03, 22.4], [-12.62, 5.55, 21.02], [-10.6, 4.68, 19.19], [-9.67, 7.43, 31.08], [-7.18, 6.9, 29.45], [-9.67, 7.44, 27.61], [-7.18, 6.9, 25.85], [-9.67, 7.44, 24.07], [-7.14, 6.88, 22.14], [-9.68, 7.17, 20.41], [-7.1, 6.81, 19.16], [-2.66, 3.38, 31.08], [-11.08, 0.14, 29.45], [-2.66, 3.39, 27.61], [-11.08, 0.15, 25.85], [-2.66, 3.39, 24.07], [-11.02, 0.07, 22.38], [-2.68, 3.65, 20.55], [-10.95, 0.41, 19.22], [-10.61, 2.57, 31.08], [-8.11, 2.04, 29.45], [-10.61, 2.58, 27.61], [-8.12, 2.04, 25.85], [-10.61, 2.58, 24.07], [-8.01, 1.95, 22.25], [-10.63, 2.55, 21.02], [-8.74, 1.74, 19.15], [-7.65, 4.46, 31.08], [-5.15, 3.93, 29.45], [-7.65, 4.47, 27.61], [-5.15, 3.93, 25.85], [-7.65, 4.47, 24.07], [-5.25, 3.94, 22.14], [-7.77, 4.32, 20.29], [-5.13, 4.1, 19.15], [-5.62, 1.49, 31.08], [-3.12, 0.96, 29.45], [-5.62, 1.5, 27.61], [-3.13, 0.96, 25.85], [-5.62, 1.5, 24.07], [-3.29, 1.02, 22.15], [-5.8, 1.46, 20.21], [-3.18, 1.41, 19.13]], "relaxed_positions_A": [[-7.8, 0.9, 7.32], [-9.36, 0.0, 9.51], [-9.36, 1.8, 10.71], [-7.8, 0.9, 11.99], [-9.36, 0.01, 13.31], [-9.37, 1.82, 14.67], [-7.82, 0.93, 15.92], [-9.36, 0.0, 17.11], [-9.35, 3.6, 7.32], [-10.92, 2.7, 9.51], [-10.92, 4.5, 10.71], [-9.36, 3.6, 11.99], [-10.92, 2.71, 13.32], [-10.92, 4.5, 14.7], [-9.36, 3.62, 15.99], [-10.92, 2.69, 17.2], [-10.91, 6.3, 7.32], [-12.48, 5.41, 9.51], [-12.48, 7.2, 10.71], [-10.92, 6.3, 11.99], [-12.47, 5.4, 13.32], [-12.47, 7.19, 14.68], [-10.91, 6.3, 16.0], [-12.49, 5.41, 17.2], [-4.68, 0.9, 7.32], [-6.24, 0.0, 9.51], [-6.24, 1.8, 10.71], [-4.68, 0.9, 11.99], [-6.24, -0.0, 13.3], [-6.24, 1.8, 14.64], [-4.67, 0.88, 15.92], [-6.28, 0.05, 17.08], [-6.24, 3.6, 7.32], [-7.8, 2.7, 9.51], [-7.8, 4.5, 10.71], [-6.24, 3.6, 11.99], [-7.8, 2.7, 13.31], [-7.8, 4.5, 14.64], [-6.21, 3.61, 15.9], [-7.74, 2.74, 17.09], [-7.8, 6.3, 7.32], [-9.36, 5.41, 9.51], [-9.36, 7.2, 10.71], [-7.8, 6.3, 11.99], [-9.36, 5.4, 13.32], [-9.37, 7.2, 14.65], [-7.78, 6.32, 15.9], [-9.3, 5.44, 17.13], [-9.35, 9.0, 7.32], [-10.92, 8.11, 9.51], [-7.8, -0.9, 10.71], [-9.36, 9.0, 11.99], [-10.92, 8.1, 13.32], [-7.81, -0.89, 14.65], [-9.37, 9.04, 15.9], [-10.88, 8.14, 17.13], [-1.56, 0.9, 7.32], [-3.12, 0.0, 9.51], [-3.12, 1.8, 10.71], [-1.56, 0.9, 11.99], [-3.11, -0.0, 13.31], [-3.11, 1.8, 14.65], [-1.57, 0.89, 15.95], [-3.13, -0.03, 17.09], [-3.12, 3.6, 7.32], [-4.68, 2.7, 9.51], [-4.68, 4.5, 10.71], [-3.12, 3.6, 11.99], [-4.67, 2.7, 13.31], [-4.67, 4.5, 14.65], [-3.11, 3.59, 15.94], [-4.66, 2.67, 17.1], [-4.68, 6.3, 7.32], [-6.24, 5.41, 9.51], [-6.24, 7.2, 10.71], [-4.68, 6.3, 11.99], [-6.24, 5.4, 13.31], [-6.24, 7.2, 14.64], [-4.68, 6.29, 15.93], [-6.24, 5.39, 17.1], [-6.24, 9.0, 7.32], [-7.8, 8.11, 9.51], [-4.68, -0.9, 10.71], [-6.24, 9.0, 11.99], [-7.8, 8.1, 13.31], [-4.68, -0.9, 14.64], [-6.26, 8.99, 15.92], [-7.84, 8.13, 17.09], [-9.35, -1.8, 7.32], [-0.0, 0.0, 9.51], [-10.92, -0.9, 10.71], [-9.36, -1.8, 11.99], [-14.03, 8.1, 13.32], [-10.92, -0.9, 14.66], [-9.35, -1.81, 15.95], [-0.0, -0.0, 17.13], [-10.91, 0.9, 7.32], [-1.56, 2.7, 9.51], [-1.56, 4.5, 10.71], [-10.92, 0.9, 11.99], [-1.56, 2.71, 13.32], [-1.56, 4.5, 14.68], [-10.92, 0.9, 15.95], [-1.58, 2.67, 17.13], [-12.47, 3.6, 7.32], [-3.12, 5.41, 9.51], [-3.12, 7.2, 10.71], [-12.47, 3.6, 11.99], [-3.11, 5.4, 13.31], [-3.11, 7.2, 14.68], [-12.48, 3.6, 15.99], [-3.17, 5.37, 17.12], [-3.12, 9.0, 7.32], [-4.68, 8.11, 9.51], [-4.68, 9.9, 10.71], [-3.12, 9.0, 11.99], [-4.67, 8.1, 13.31], [-4.67, 9.89, 14.66], [-3.13, 8.99, 15.97], [-4.75, 8.07, 17.1], [-6.72, 9.32, 31.2], [-4.22, 8.79, 29.56], [-6.72, 9.33, 27.73], [-4.23, 8.79, 25.97], [-6.72, 9.33, 24.19], [-4.3, 8.89, 22.41], [-6.53, 9.4, 20.31], [-3.69, 9.05, 19.21], [-0.64, 0.41, 31.2], [-12.18, 7.98, 29.56], [-0.64, 0.41, 27.73], [-12.18, 7.98, 25.97], [-0.64, 0.42, 24.19], [-12.26, 8.04, 22.5], [-0.77, 0.7, 20.59], [-12.4, 7.62, 19.21], [-8.59, -0.4, 31.2], [-6.1, -0.94, 29.56], [-8.59, -0.4, 27.73], [-6.1, -0.93, 25.97], [-8.59, -0.39, 24.19], [-5.9, -0.97, 22.21], [-8.46, -0.73, 20.52], [-5.97, -1.37, 19.18], [-4.69, 6.35, 31.2], [-2.2, 5.82, 29.56], [-4.69, 6.36, 27.73], [-2.2, 5.82, 25.97], [-4.69, 6.36, 24.19], [-2.3, 5.81, 22.58], [-4.55, 6.53, 20.46], [-1.83, 6.08, 19.24], [-12.64, 5.54, 31.2], [-10.15, 5.01, 29.56], [-12.64, 5.55, 27.73], [-10.15, 5.01, 25.97], [-12.65, 5.55, 24.19], [-10.02, 5.02, 22.54], [-12.63, 5.55, 21.12], [-10.62, 4.67, 19.2], [-9.68, 7.43, 31.2], [-7.19, 6.9, 29.56], [-9.68, 7.44, 27.73], [-7.19, 6.9, 25.97], [-9.68, 7.44, 24.19], [-7.16, 6.86, 22.2], [-9.72, 7.11, 20.48], [-7.13, 6.79, 19.22], [-2.67, 3.38, 31.2], [-11.09, 0.14, 29.56], [-2.67, 3.38, 27.73], [-11.09, 0.15, 25.97], [-2.67, 3.39, 24.19], [-10.99, 0.08, 22.49], [-2.65, 3.69, 20.61], [-10.97, 0.44, 19.23], [-10.62, 2.57, 31.2], [-8.12, 2.03, 29.56], [-10.62, 2.57, 27.73], [-8.12, 2.04, 25.97], [-10.62, 2.58, 24.19], [-8.03, 1.95, 22.37], [-10.63, 2.55, 21.1], [-8.73, 1.71, 19.18], [-7.66, 4.46, 31.2], [-5.16, 3.93, 29.56], [-7.65, 4.47, 27.73], [-5.16, 3.93, 25.97], [-7.66, 4.47, 24.19], [-5.25, 3.95, 22.21], [-7.81, 4.3, 20.34], [-5.14, 4.12, 19.21], [-5.63, 1.49, 31.2], [-3.13, 0.95, 29.56], [-5.63, 1.49, 27.73], [-3.13, 0.96, 25.97], [-5.63, 1.5, 24.19], [-3.34, 0.99, 22.24], [-5.81, 1.46, 20.25], [-3.18, 1.44, 19.16]], "largest_force_eV_per_A": 0.042}, "run_times": ["structure search with the learned potential PET-MAD and D3 (200 atoms): 186 s on 16 vCPUs (Intel Xeon).", "r²SCAN+rVV10 relaxation of a slab in our DFT code, 7 runs (80 to 200 atoms): 93 to 1,409 s each on 16 vCPUs (AMD EPYC, Intel Xeon).", "r²SCAN+rVV10 single point of a slab in our DFT code, 3 runs (200 atoms): 308 to 1,090 s each on 60 vCPUs (AMD EPYC, Intel Xeon).", "r²SCAN+rVV10 single point of a slab in our DFT code, 4 runs (80 to 120 atoms): 120 to 380 s each on 16 vCPUs (AMD EPYC, Intel Xeon)."]}